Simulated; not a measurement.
{"series": "Wet etching by water, with 3 further water molecules: MF₃–OSi(OH)₃", "what_changes": "the element M", "about": "These values are gathered from the members' own records, and the series may have further members that aren't given here. A pair of members is compared in the methods that have both. The methods disagree on it if two put it in opposite orders, each by more than any stated margin, and it's otherwise too close to tell if one is within that margin. Signs are counted likewise. A percentage is null where the mean size is within the margin. Agreement between methods doesn't show that they're right.", "quantities": [{"quantity": "the free-energy barrier at 25 °C, in kJ/mol, as the largest rise from the separate reactants, their complex or an intermediate", "methods_and_checks": ["Each cluster is a free molecule, whose name gives the bond that breaks after a dash, or as atoms 1 and 2 of its SMILES, and one step's rate isn't a film's etch rate. The functionals' values are def2-TZVPD single points by PySCF 2.15.1, in SMD water unless another continuum is named, on B3LYP-D4's structures, which a learned potential proposed, and with B3LYP-D4's vibrations. Any CCSD(T) is Psi4 1.11's DLPNO, with MP2's correction to the basis limit and ωB97M-V's solvation. The separate reactants are the cluster alone, and the etchant with its waters, each at 1 mol/L but for water, which is pure. Every method's barrier is along the path whose top is the lowest found by ωB97M-V, though it may start from a minimum beside that path, and every method's highest free energy is on that same path, which needn't be the lowest by the other methods. These calculations missed their check against measurements. ωB97M-V's barriers are 13 kJ/mol (17%) off on average for molecules in water, and order 49 of 53 clearly different pairs rightly, but its differences are about as far off as the measured ones are large. Against films' etch rates it's 27 kJ/mol (30%) off for Si, Ge and their compounds, and 44 (54%) too low for metals' oxides. It orders only 24 of 35 clear pairs of films rightly, and wrongly makes nitride faster than silica in dilute HF, and Ge slower than Si in H₂O₂.", {"for": ["SnF₃–OSi(OH)₃", "TiF₃–OSi(OH)₃", "ZrF₃–OSi(OH)₃", "HfF₃–OSi(OH)₃"], "about": "A metal starts with at most four neighbours here, fewer than it has in many solids, and so may react far more easily than its film. Its levels include its uptake of water, which is taken to be fast, so they aren't like for like with a nonmetal's. It can take up only the case's own few waters, which it shares with any second metal, so it may still have too few."}], "members": [{"member": "SiF₃–OSi(OH)₃", "note": "Associative.", "ωB97M-V": 27.2, "PBE0-D3(BJ)": 28.9, "r²SCAN-D4": 22.9, "LC-ωPBE-D3(BJ)": 29.9, "CCSD(T)": 42.0, "ωB97M-V in C-PCM": 38.0}, {"member": "GeF₃–OSi(OH)₃", "note": "Associative.", "ωB97M-V": 50.7, "PBE0-D3(BJ)": 43.7, "r²SCAN-D4": 44.4, "LC-ωPBE-D3(BJ)": 48.8, "ωB97M-V in C-PCM": 55.7}, {"member": "SnF₃–OSi(OH)₃", "note": "Hydrolysis.", "ωB97M-V": 61.3, "PBE0-D3(BJ)": 72.5, "r²SCAN-D4": 62.9, "LC-ωPBE-D3(BJ)": 71.5, "ωB97M-V in C-PCM": 61.6}, {"member": "TiF₃–OSi(OH)₃", "note": "Hydrolysis. Its record lists a doubt.", "ωB97M-V": 39.7, "PBE0-D3(BJ)": 36.1, "r²SCAN-D4": 39.2, "LC-ωPBE-D3(BJ)": 35.6, "ωB97M-V in C-PCM": 53.5}, {"member": "ZrF₃–OSi(OH)₃", "note": "Hydrolysis.", "ωB97M-V": 52.9, "PBE0-D3(BJ)": 58.4, "r²SCAN-D4": 50.9, "LC-ωPBE-D3(BJ)": 56.6, "ωB97M-V in C-PCM": 64.6}, {"member": "HfF₃–OSi(OH)₃", "note": "Hydrolysis.", "ωB97M-V": 58.3, "PBE0-D3(BJ)": 64.0, "r²SCAN-D4": 57.0, "LC-ωPBE-D3(BJ)": 62.0, "ωB97M-V in C-PCM": 59.4}], "agreement": {"margin": 4.0, "all methods": {"on_each_member's_sign": {"agree": 6, "disagree": 0}, "on_each_pair's_order": {"agree": 9, "disagree": 1, "too_close_to_tell": 5}}, "PBE0-D3(BJ) against ωB97M-V": {"on_each_member's_sign": {"agree": 6, "disagree": 0}, "on_each_pair's_order": {"agree": 13, "disagree": 0, "too_close_to_tell": 2}, "mean_difference": 2.25, "mean_absolute_difference_as_percent_of_the_mean_size": 12.0, "mean_absolute_difference_in_changes_between_members_as_percent_of_their_mean_size": 53.7}, "r²SCAN-D4 against ωB97M-V": {"on_each_member's_sign": {"agree": 6, "disagree": 0}, "on_each_pair's_order": {"agree": 13, "disagree": 0, "too_close_to_tell": 2}, "mean_difference": -2.13, "mean_absolute_difference_as_percent_of_the_mean_size": 5.5, "mean_absolute_difference_in_changes_between_members_as_percent_of_their_mean_size": 22.6}, "LC-ωPBE-D3(BJ) against ωB97M-V": {"on_each_member's_sign": {"agree": 6, "disagree": 0}, "on_each_pair's_order": {"agree": 13, "disagree": 0, "too_close_to_tell": 2}, "mean_difference": 2.38, "mean_absolute_difference_as_percent_of_the_mean_size": 9.1, "mean_absolute_difference_in_changes_between_members_as_percent_of_their_mean_size": 39.1}, "ωB97M-V in C-PCM against ωB97M-V": {"on_each_member's_sign": {"agree": 6, "disagree": 0}, "on_each_pair's_order": {"agree": 9, "disagree": 1, "too_close_to_tell": 5}, "mean_difference": 7.12, "mean_absolute_difference_as_percent_of_the_mean_size": 14.7, "mean_absolute_difference_in_changes_between_members_as_percent_of_their_mean_size": 46.0}}}, {"quantity": "the path's highest free energy above the separate reactants at 25 °C, in kJ/mol", "methods_and_checks": ["Each cluster is a free molecule, whose name gives the bond that breaks after a dash, or as atoms 1 and 2 of its SMILES, and one step's rate isn't a film's etch rate. The functionals' values are def2-TZVPD single points by PySCF 2.15.1, in SMD water unless another continuum is named, on B3LYP-D4's structures, which a learned potential proposed, and with B3LYP-D4's vibrations. Any CCSD(T) is Psi4 1.11's DLPNO, with MP2's correction to the basis limit and ωB97M-V's solvation. The separate reactants are the cluster alone, and the etchant with its waters, each at 1 mol/L but for water, which is pure. Every method's barrier is along the path whose top is the lowest found by ωB97M-V, though it may start from a minimum beside that path, and every method's highest free energy is on that same path, which needn't be the lowest by the other methods. These calculations missed their check against measurements. ωB97M-V's barriers are 13 kJ/mol (17%) off on average for molecules in water, and order 49 of 53 clearly different pairs rightly, but its differences are about as far off as the measured ones are large. Against films' etch rates it's 27 kJ/mol (30%) off for Si, Ge and their compounds, and 44 (54%) too low for metals' oxides. It orders only 24 of 35 clear pairs of films rightly, and wrongly makes nitride faster than silica in dilute HF, and Ge slower than Si in H₂O₂.", {"for": ["SnF₃–OSi(OH)₃", "TiF₃–OSi(OH)₃", "ZrF₃–OSi(OH)₃", "HfF₃–OSi(OH)₃"], "about": "A metal starts with at most four neighbours here, fewer than it has in many solids, and so may react far more easily than its film. Its levels include its uptake of water, which is taken to be fast, so they aren't like for like with a nonmetal's. It can take up only the case's own few waters, which it shares with any second metal, so it may still have too few."}], "members": [{"member": "SiF₃–OSi(OH)₃", "ωB97M-V": 27.2, "PBE0-D3(BJ)": 28.9, "r²SCAN-D4": 20.9, "LC-ωPBE-D3(BJ)": 29.9, "CCSD(T)": 42.0, "ωB97M-V in C-PCM": 38.0}, {"member": "GeF₃–OSi(OH)₃", "ωB97M-V": 9.5, "PBE0-D3(BJ)": 6.9, "r²SCAN-D4": 3.8, "LC-ωPBE-D3(BJ)": 11.6, "ωB97M-V in C-PCM": 13.8}, {"member": "SnF₃–OSi(OH)₃", "ωB97M-V": -69.3, "PBE0-D3(BJ)": -50.4, "r²SCAN-D4": -78.0, "LC-ωPBE-D3(BJ)": -56.1, "ωB97M-V in C-PCM": -73.7}, {"member": "TiF₃–OSi(OH)₃", "ωB97M-V": -7.9, "PBE0-D3(BJ)": -1.4, "r²SCAN-D4": -11.7, "LC-ωPBE-D3(BJ)": -1.3, "ωB97M-V in C-PCM": -6.1}, {"member": "ZrF₃–OSi(OH)₃", "ωB97M-V": -24.7, "PBE0-D3(BJ)": -7.0, "r²SCAN-D4": -26.8, "LC-ωPBE-D3(BJ)": -14.3, "ωB97M-V in C-PCM": -48.7}, {"member": "HfF₃–OSi(OH)₃", "ωB97M-V": -33.1, "PBE0-D3(BJ)": -14.5, "r²SCAN-D4": -33.9, "LC-ωPBE-D3(BJ)": -23.3, "ωB97M-V in C-PCM": -69.9}], "agreement": {"margin": 4.0, "all methods": {"on_each_member's_sign": {"agree": 4, "disagree": 0, "too_close_to_tell": 2}, "on_each_pair's_order": {"agree": 14, "disagree": 0, "too_close_to_tell": 1}}, "PBE0-D3(BJ) against ωB97M-V": {"on_each_member's_sign": {"agree": 5, "disagree": 0, "too_close_to_tell": 1}, "on_each_pair's_order": {"agree": 15, "disagree": 0}, "mean_difference": 10.1, "mean_absolute_difference_as_percent_of_the_mean_size": 38.4, "mean_absolute_difference_in_changes_between_members_as_percent_of_their_mean_size": 27.0}, "r²SCAN-D4 against ωB97M-V": {"on_each_member's_sign": {"agree": 5, "disagree": 0, "too_close_to_tell": 1}, "on_each_pair's_order": {"agree": 15, "disagree": 0}, "mean_difference": -4.57, "mean_absolute_difference_as_percent_of_the_mean_size": 16.0, "mean_absolute_difference_in_changes_between_members_as_percent_of_their_mean_size": 8.6}, "LC-ωPBE-D3(BJ) against ωB97M-V": {"on_each_member's_sign": {"agree": 5, "disagree": 0, "too_close_to_tell": 1}, "on_each_pair's_order": {"agree": 15, "disagree": 0}, "mean_difference": 7.47, "mean_absolute_difference_as_percent_of_the_mean_size": 26.1, "mean_absolute_difference_in_changes_between_members_as_percent_of_their_mean_size": 13.0}, "ωB97M-V in C-PCM against ωB97M-V": {"on_each_member's_sign": {"agree": 6, "disagree": 0}, "on_each_pair's_order": {"agree": 14, "disagree": 0, "too_close_to_tell": 1}, "mean_difference": -8.05, "mean_absolute_difference_as_percent_of_the_mean_size": 47.8, "mean_absolute_difference_in_changes_between_members_as_percent_of_their_mean_size": 52.5}}}, {"quantity": "the free energy of the whole reaction with the neutral reagent, between separate molecules with no explicit water at 25 °C, in kJ/mol", "methods_and_checks": ["Each cluster is a free molecule, whose name gives the bond that breaks after a dash, or as atoms 1 and 2 of its SMILES, and one step's rate isn't a film's etch rate. The functionals' values are def2-TZVPD single points by PySCF 2.15.1, in SMD water unless another continuum is named, on B3LYP-D4's structures, which a learned potential proposed, and with B3LYP-D4's vibrations. Any CCSD(T) is Psi4 1.11's DLPNO, with MP2's correction to the basis limit and ωB97M-V's solvation. The separate reactants are the cluster alone, and the etchant with its waters, each at 1 mol/L but for water, which is pure.", "Against eight measured equilibria, ωB97M-V's net reactions are 28 kJ/mol (109%) too favourable for the four in which HF replaces a borate's OH, and 6 (47%) off on average for the rest."], "members": [{"member": "SiF₃–OSi(OH)₃", "ωB97M-V": -0.7, "PBE0-D3(BJ)": -0.2, "r²SCAN-D4": -0.9, "LC-ωPBE-D3(BJ)": 1.0, "CCSD(T)": 1.4, "ωB97M-V in C-PCM": 0.6}, {"member": "GeF₃–OSi(OH)₃", "ωB97M-V": -10.5, "PBE0-D3(BJ)": -10.7, "r²SCAN-D4": -11.2, "LC-ωPBE-D3(BJ)": -8.7, "CCSD(T)": -9.9, "ωB97M-V in C-PCM": -5.4}, {"member": "SnF₃–OSi(OH)₃", "ωB97M-V": -13.4, "PBE0-D3(BJ)": -14.0, "r²SCAN-D4": -15.1, "LC-ωPBE-D3(BJ)": -10.8, "CCSD(T)": -11.9, "ωB97M-V in C-PCM": -7.7}, {"member": "TiF₃–OSi(OH)₃", "ωB97M-V": -0.8, "PBE0-D3(BJ)": 1.4, "r²SCAN-D4": -0.6, "LC-ωPBE-D3(BJ)": 1.3, "CCSD(T)": 0.3, "ωB97M-V in C-PCM": 0.6}, {"member": "ZrF₃–OSi(OH)₃", "ωB97M-V": 2.9, "PBE0-D3(BJ)": 3.8, "r²SCAN-D4": 1.5, "LC-ωPBE-D3(BJ)": 4.9, "CCSD(T)": 6.6, "ωB97M-V in C-PCM": 1.3}, {"member": "HfF₃–OSi(OH)₃", "ωB97M-V": 4.8, "PBE0-D3(BJ)": 5.1, "r²SCAN-D4": 2.8, "LC-ωPBE-D3(BJ)": 6.4, "CCSD(T)": 7.8, "ωB97M-V in C-PCM": 3.8}], "agreement": {"margin": 4.0, "all methods": {"on_each_member's_sign": {"agree": 2, "disagree": 0, "too_close_to_tell": 4}, "on_each_pair's_order": {"agree": 8, "disagree": 0, "too_close_to_tell": 7}}, "PBE0-D3(BJ) against ωB97M-V": {"on_each_member's_sign": {"agree": 3, "disagree": 0, "too_close_to_tell": 3}, "on_each_pair's_order": {"agree": 9, "disagree": 0, "too_close_to_tell": 6}, "mean_difference": 0.517, "mean_absolute_difference_as_percent_of_the_mean_size": 14.2, "mean_absolute_difference_in_changes_between_members_as_percent_of_their_mean_size": 13.3}, "r²SCAN-D4 against ωB97M-V": {"on_each_member's_sign": {"agree": 2, "disagree": 0, "too_close_to_tell": 4}, "on_each_pair's_order": {"agree": 8, "disagree": 0, "too_close_to_tell": 7}, "mean_difference": -0.967, "mean_absolute_difference_as_percent_of_the_mean_size": 18.7, "mean_absolute_difference_in_changes_between_members_as_percent_of_their_mean_size": 12.3}, "LC-ωPBE-D3(BJ) against ωB97M-V": {"on_each_member's_sign": {"agree": 3, "disagree": 0, "too_close_to_tell": 3}, "on_each_pair's_order": {"agree": 10, "disagree": 0, "too_close_to_tell": 5}, "mean_difference": 1.97, "mean_absolute_difference_as_percent_of_the_mean_size": 35.6, "mean_absolute_difference_in_changes_between_members_as_percent_of_their_mean_size": 4.9}, "CCSD(T) against ωB97M-V": {"on_each_member's_sign": {"agree": 3, "disagree": 0, "too_close_to_tell": 3}, "on_each_pair's_order": {"agree": 10, "disagree": 0, "too_close_to_tell": 5}, "mean_difference": 2.0, "mean_absolute_difference_as_percent_of_the_mean_size": 36.3, "mean_absolute_difference_in_changes_between_members_as_percent_of_their_mean_size": 16.6}, "ωB97M-V in C-PCM against ωB97M-V": {"on_each_member's_sign": {"agree": 2, "disagree": 0, "too_close_to_tell": 4}, "on_each_pair's_order": {"agree": 8, "disagree": 0, "too_close_to_tell": 7}, "mean_difference": 1.82, "mean_absolute_difference_as_percent_of_the_mean_size": 48.6, "mean_absolute_difference_in_changes_between_members_as_percent_of_their_mean_size": 41.8}}}]}